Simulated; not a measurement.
{"formula": "CoSn4", "space_group": "Ccce", "property": "Bader charges", "method": {"name": "r²SCAN, with Bader's analysis of the density", "program": "our DFT code", "known_error": "In our tests on over 100 crystals, our DFT code's and VASP's mean charges of an element differed by 0.01 e in the median, and by about 0.3 e at most, in perchlorates, where our DFT code's match a calculation with all the electrons."}, "notes": ["A Bader charge is not an oxidation state: in a salt it's usually smaller, and in an alloy it also counts how the atoms share the space.", "Our own script averages the atoms' charges, and gives any maximum of the density on a bond between two like atoms of a non-metal or metalloid to those atoms.", "Electrons between the atoms, as in an electride, count as an atom's unless the density has a maximum there.", "The values leave out spin–orbit coupling.", "The remaining notes are on the crystal's structure and ground state.", "r²SCAN puts the magnetic metals Cr, Fe and Co too low in energy beside many of their compounds, so one that has been made can seem unstable, most of all where that element is among its competing phases. r²SCAN puts grey tin, the reference for Sn, about 0.1 eV per atom too far below white tin, the metal (against the real difference in Mehl et al., arXiv:2010.07168). So a metal's formation energy can be about 0.1 eV too high for each Sn atom, as our fit to measured intermetallics also finds, with a wide scatter. That changes its energy above the hull only where elemental Sn is a competing phase."], "caution": "The crystal's structure or ground state is in some doubt; see the notes after the results.", "values": {"mean_charges_e": {"Co": -0.44, "Sn": 0.11}, "mean_basin_volumes_Å3": {"Co": 14.6, "Sn": 24.3}}, "structure": {"origin_choice": 2, "cell": {"a": 6.184, "b": 11.729, "c": 6.169}, "sites": [["Co", "4a", 0, 0.25, 0.25], ["Sn", "16i", 0.198, 0.1241, 0.5533]], "relaxed_in": "r²SCAN", "starting_structure": "a calculated one, made by putting other elements into a structure from the Materials Project or the Crystallography Open Database and relaxing it with the learned potential PET-OMat"}, "ground_state": {"method": "r²SCAN", "program": "our DFT code", "energy_above_hull_meV_per_atom": 87, "magnetic_order": "antiferromagnetic", "kind_of_order_is_decided_in_this_method": false}, "notes_on_the_results": {"notes": ["The remaining notes are on the crystal's structure and ground state.", "The magnetic order is undecided, since the lowest states are too close to rank with confidence. Only some starts reach its moments, and DFT often gives such a metal moments that the real one lacks, so this one's may not be real."]}, "run_times": {"this_property": ["Our DFT code, r²SCAN single point with Bader charges (10 atoms, 448 k-points, spin-polarised): 83 s on 16 vCPUs (AMD EPYC)."]}}